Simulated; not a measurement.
{"formula": "AcNi3Cu2", "space_group": "P6/mmm", "property": "orbital make-up of the electronic states", "method": {"name": "r²SCAN, with Löwdin's projections of the states", "program": "our DFT code", "known_error": "In our tests on 61 crystals, our DFT code and VASP agreed within 0.05 eV on a centre and 1 point on a share nine times in ten, but another choice of orbitals often changes a share by 10 to 60% of itself, and typically moves a centre by 0.1 eV, or by 0.3 for an early metal's d and 0.7 for a metal's p."}, "notes": ["Our DFT code projects the states on free atoms' orbitals, made orthogonal by Löwdin's method, and our own script averages over energy, so counts and shares are approximate.", "A shell's centre is the mean energy of the middle 80% of its filled states, over all its element's atoms, and its marks are the means around their 10% and 90% points. Its count includes its share of the bonds, so a formally empty shell has one too.", "Energies are from the Fermi level, and states are counted down to −12 eV, or −17 for Ac 6d. A shell may have gaps between its marks, so its centre is a mean and needn't be a level. Weight in a distant band can pull a mark far out, and the centre too.", "Densities of states are of both spins, and are converged to about 5%, except beside narrow peaks and in dips. Those at the Fermi level are averaged over about 0.1 eV, so beside a steep edge they take in its tail.", "The rest of the states lies in shells that aren't named, such as most elements' outer s, or in no orbital, as between the atoms. Most metals' empty p shells aren't projected on, so their neighbours' counts and shares take in part of that weight.", "The d shell of Ac is wide enough to take in part of the neighbours' states, so its weight in the filled states and at the Fermi level can be too high.", "The f shell of Ac is empty in the free atom, so its count is mixed in from other states, and its weight in the filled states and at the Fermi level depends much on the projection.", "The values leave out spin–orbit coupling."], "values": {"filled_shells": {"Ac 6d": {"electrons_per_atom": 2.6, "centre_eV": -3.13, "lower_mark_eV": -5.5, "upper_mark_eV": -1.0}, "Ac 5f": {"electrons_per_atom": 0.6, "centre_eV": -2.42, "lower_mark_eV": -4.4, "upper_mark_eV": -0.8}, "Ni 3d": {"electrons_per_atom": 8.9, "centre_eV": -1.49, "lower_mark_eV": -3.2, "upper_mark_eV": -0.5}, "Cu 3d": {"electrons_per_atom": 9.7, "centre_eV": -3.25, "lower_mark_eV": -4.1, "upper_mark_eV": -1.7}}, "states_at_the_fermi_level_per_eV_per_atom": 0.55, "mean_states_per_eV_per_atom_in_ranges_from_the_fermi_level": {"−1.5 to 0 eV": 1.99, "−0.3 to 0 eV": 0.66, "0 to 0.3 eV": 0.51, "0 to 1.5 eV": 0.49}, "shares_at_the_fermi_level_percent": {"Ni 3d": 62, "Ac 6d": 11, "Cu 3d": 5, "Ac 5f": 2, "the rest": 21}, "states_at_the_fermi_level_per_eV_per_atom_of_its_element": {"Ac 6d": 0.35, "Ac 5f": 0.072, "Ni 3d": 0.68, "Cu 3d": 0.074}}, "structure": {"cell": {"a": 5.157, "c": 3.922}, "sites": [["Ac", "1a", 0, 0, 0], ["Ni", "3g", 0.5, 0, 0.5], ["Cu", "2c", "1/3", "2/3", 0]], "relaxed_in": "r²SCAN", "starting_structure": "a calculated one from the Alexandria database"}, "ground_state": {"method": "r²SCAN", "program": "our DFT code", "energy_above_hull_meV_per_atom": 0, "magnetic_order": "none"}, "notes_on_the_results": {"notes": ["Within 1.5 eV of the Fermi level the density of states, per eV and atom and averaged over about 0.1 eV, is highest (3.71) at −1.45 eV. It stays above half of that from −1.88 to −0.63 eV, which reaches beyond those 1.5 eV. Within 1.5 eV of the Fermi level it is lowest (0.29) at +0.55 eV."]}, "run_times": {"this_property": ["Our DFT code, r²SCAN single point with density of states (6 atoms, 576 k-points, 3,825-point k-mesh for the density of states): 55 s on 4 vCPUs (Intel Xeon)."]}}